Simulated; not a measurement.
{"formula": "Pd5SnP", "space_group": "P4/mmm", "property": "surface energy and work function", "of": {"face": "(1 0 0)", "termination": "half a plane of Pd2Sn, with Pd3P at 1.98 Å beneath it as cut"}, "method": {"name": "r²SCAN on a slab", "program": "dft", "known_error": "In our r²SCAN tests, work functions were 0.2 eV too low on average and up to 0.7 (37 faces of 16 crystals), and five elements' mean surface energies within 21% of measurement; compounds' are untested."}, "notes": ["The surface stress is rough: in our test on one face of a metal, it went from 0.8 to 1.9 N/m with the mesh and the thickness.", "The cut leaves half of one plane on each side, and a face that ends in a whole plane can have very different values.", "The cut breaks 25.4 Pd–Pd (2.80 to 2.87 Å), 14.5 Pd–Sn (2.80 to 2.87 Å) and 7.2 Pd–P (2.43 Å) bonds per nm², for the two new faces together.", "The slab is bare and stoichiometric. A learned potential (PET-OMat) chose its cut and starting positions, from which r²SCAN relaxed it. A reconstruction may have been missed, and no other thickness was tried.", "The values leave out spin–orbit coupling."], "structure": {"cell": {"a": 3.958, "c": 6.969}, "sites": [["Pd", "1a", 0, 0, 0], ["Pd", "4i", 0, 0.5, 0.2989], ["Sn", "1c", 0.5, 0.5, 0], ["P", "1b", 0, 0, 0.5]], "relaxed_in": "r²SCAN", "starting_structure": "a calculated one from the Materials Project", "slab": {"atoms": 56, "thickness_A": 15.8, "surface_cell": {"a": 3.96, "b": 13.94, "gamma": 90.0}}}, "values": {"surface_energy_J_per_m2": 1.29, "work_function_eV": 4.34, "tensile_surface_stress_averaged_over_directions_N_per_m": 1.3, "outer_atoms_move_out_from_slab_middle_A": {"Pd": -0.19, "Sn": -0.1}}, "ground_state": {"method": "r²SCAN", "program": "dft", "energy_above_hull_meV_per_atom": 0, "magnetic_order": "none"}, "notes_on_the_results": {"notes": ["Another cut of this face gives 1.29 J/m², as the mean of its two sides."]}, "run_times": {"this_property": ["The learned potential PET-OMat, first guess at the structure, which DFT may not use (7 atoms): 9 s on 4 vCPUs (AMD EPYC).", "The learned potential PET-OMat, screening and relaxations of candidate slabs, 3 runs (at most 112 atoms): from 40 s (1 face) to 2.8 min (13 faces) on 16 vCPUs (AMD EPYC), summing to 4.1 min.", "r²SCAN relaxation in a fixed cell, 5 runs (cell with vacuum): from 34 s (28 atoms, 49 k-points, 5 steps) to 98 s (56 atoms, 30 k-points, 4 steps) on 16 vCPUs (AMD EPYC), summing to 4.4 min.", "r²SCAN single point, 7 runs: from 16 s (14 atoms, 10×10×10 k-mesh) to 1.9 min (56 atoms, 56 k-points, cell with vacuum) on 16 vCPUs (AMD EPYC), summing to 5.4 min.", "r²SCAN single point, 2 runs (7 atoms): 36 s (1,904 k-points) and 84 s (2,100 k-points) on 4 vCPUs (AMD EPYC).", "Together these used 3.9 vCPU-hours.", "These runs were for 5 cuts of its faces together."]}}